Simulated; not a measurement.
{"title": "A matched pair for the selective deposition of HfO₂: HfI₄, with Hacac as the inhibitor, on W(110) and on Si₃N₄", "precursor": "HfI₄ [hafnium tetraiodide]", "inhibitor": "Hacac [acetylacetone (enol)]", "co-reactant": "H₂O [water]", "series": ["Selective deposition: each precursor, after Hacac [acetylacetone (enol)], on two surfaces. The first is bare W(110), and the second is amorphous Si₃N₄ with 4.3 NH₂ and 4.3 NH per nm²", "Selective deposition: HfI₄ [hafnium tetraiodide], after each inhibitor, on two surfaces. The first is bare W(110), and the second is amorphous Si₃N₄ with 4.3 NH₂ and 4.3 NH per nm²"], "method": "Plane-wave PAW DFT, on periodic slabs. Learned potentials quenched any glass and proposed the poses and paths, and r²SCAN+rVV10 refined the lowest, so it gives the structures, bond lengths and charges. The other functionals' energies are single points on those structures, with hybrids only where the slab has a gap. A lower pose or path may exist, and only a few sorts of first reaction were searched. On a layer those were up to three sorts at what is left of the surface, and one attack on the inhibitor.", "known_errors": "Such calculations failed our test of whether they predict a measured selectivity. A kinetic rule, which we fixed beforehand, turned their energies into a call of growth on one surface, on the other, or with no selectivity. It was right for 22 of 50 published cases (44%), where always saying “no selectivity” is right for 25. Of the 25 selective cases it got 6 and had 3 backwards, and it called 9 of the other 25 selective. Where all the functionals agreed it was right for 19 of 38. On 24 further cases it got 11, as does that same guess. This tests the slabs, the energies and that rule together, and says nothing of any one energy's accuracy. The simpler comparisons of rates that are given here weren't tested themselves, and neither they nor the methods' agreement should be read as a forecast of whether or where a film grows. Each surface is one small, ideal patch, which is taken to stay as it is. A rate is that of the most reactive site that was found, however scarce, so a face with few such sites can seem as reactive as one with many. Steps, grain boundaries, dirt, later reactions, the precursor's decomposition in the gas and the growth of nuclei are left out, so a ratio of first steps' rates isn't a film's selectivity. This method's transition states missed our check against measurements: r²SCAN+rVV10 put 18 of 19, mostly of small molecules on silicon and metals, lower against the gas than experiments do, and was off by 0.38 eV on average (76% of their mean size, or 3.7 decades in a rate at 250 °C), and rev-vdW-DF2 by 0.30 eV (59%). A second check judged r²SCAN+rVV10's mean errors by pass marks that we fixed beforehand. Its measurements are mostly of small molecules, and its desorptions mostly of weakly bound ones, near 200 K. The 55 free-energy barriers to desorption from metals were 22% off, mostly too high, which passes, but is no better than guessing one value for all (rev-vdW-DF2 was 30% off, mostly too low, and misses). Without Au and Ag r²SCAN+rVV10's error is 32%, which would miss. The 31 on bare oxides and graphite were 18% off, which passes (rev-vdW-DF2 was 29% off, and misses). The 20 prefactors of desorption were 1.5 decades off, mostly too high, which only just passes, but is no better than guessing one value for all. The 16 free-energy barriers to a first reaction on metals were 26% off, mostly too low, which misses (rev-vdW-DF2 was 26% off, mostly too low, and misses). The 14 free-energy barriers to a layer's decomposition on metals were 51% off, mostly too high, which misses, and is no better than guessing one value for all (rev-vdW-DF2 was 50% off, and misses). The worst was four times too high, in a perfect layer that left its fragments no free site, and 3 more layers gave no value. The 10 chances that a precursor reacts at a collision were 4.2 decades off, too high in 8, which misses, and is no better than guessing one value for all (rev-vdW-DF2 was 4.0 decades off, too high in 8, and misses). About half of those references are our estimates from the dose that saturates a face, whereas the calculation is for its best site. The 12 chances that H₂ or CH₄ reacts at a collision with a metal were 1.6 decades off, too high in 12, which passes (rev-vdW-DF2 was 1.0 decades off, too high in 10, and passes). The 43 full layers' densities were 27% off, which misses. On metals the outcome was right for 42 of 43 molecules that react on heating, and 18 of 27 that leave whole, which misses. Another 5 of its slowest cases hadn't ended. No rate was checked for a precursor of Mo, Ru or Hf, on a native oxide, or for any precursor on a layer. The Si₃N₄ slab isn't in its lowest form. The values here count from the slab as it was prepared, unless they say otherwise.", "definitions": "Energies are electronic ones, in eV, with no zero-point term. A binding energy, a top and a reaction energy count from the surface and the molecule apart, and are negative where they lie lower. A reaction's top is its highest saddle, or what stands in for one, and its products may lie higher still. Its barrier is that top above the whole molecule's bound state, as it's given. No barrier was searched between that state and the gas or a path's start, so the desorption barrier is taken as the binding's size. A reaction's values are those of the site where its path was followed, and its product may lie lower at another. A table of the fastest reaction's rates takes each method's own fastest at each temperature. But on a layer each reaction's way in from the gas was followed too, and gives the top where it's the harder step. A layer's loss counts from the intact layer, with any co-reactant apart. It's that of one of the better-held molecules, so a weaker one may go sooner, and the last ones later. A method that has no value for it is given r²SCAN+rVV10's in the fates. Those and the uptakes are a freshly dosed layer's, before any co-reactant. A star marks what is bound to the surface, and ·H a molecule or ligand that has taken up a hydrogen.", "rates": {"about": "Rates are by transition-state theory, from each named method's energies on r²SCAN+rVV10's structures, with a value for each temperature. The spread is the range of the methods' logarithms. rev-vdW-DF2 and optB88-vdW are close kin, so their agreement shows little. Gases are ideal, with their translation, rigid rotation, symmetry number and spin. Calculated vibrations are r²SCAN+rVV10's harmonic ones, of the whole molecule and of the surface's light atoms that it engages. A small imaginary one counts as real, and any under 50 cm⁻¹ is raised to that. Vibrations from the clean face are r²SCAN+rVV10's harmonic ones for the same sort of state without the inhibitor, so they leave out any entropy that crowding takes. Estimated vibrations come from a rule of ours, which turns a gas's rigid motions into soft vibrations and is fitted to calculated ones, so their prefactors are only typical ones. On 919 calculated states, most of them outside that fit, it misses the free energy's thermal part by 12% on average (about 13-fold in a rate at 280 °C), and by far more with bulky ligands, so it's shifted to match a like calculated state where there is one. Every site is taken to cover 0.2 nm², to match the calculated one, to ignore its neighbours and to trap each molecule that strikes it while it's empty. Desorption follows from that by detailed balance. “At once” marks a constant over kT/h, about 10¹³ s⁻¹, where this theory fails and no spread is given. A reaction's rate is how fast an unreacted site is converted for good, if that were its only reaction. A product can fall back until its by-product leaves, or until a further step uses it up, which is assumed to take a second. Only the time that a site spends unreacted is counted, so a rate can exceed that step's. A layer's group that leaves as a molecule counts as lost only once it's in the gas. An H atom that splits off an arriving molecule on a metal is assumed not to return. The rate includes the wait for a molecule, so it can't exceed the collisions, and methods that all reach that limit may still differ on the barrier. Tunnelling, other conformers and a weakly bound molecule's free gliding are left out, so the spread isn't the whole error. These are single steps on an ideal face, and not rates of growth.", "celsius": [150, 250, 350], "pressures_Pa": {"precursor": 10, "inhibitor": 100, "co-reactant": 100}}, "surfaces": {"W(110)": {"is": "bare W(110)", "work_function_eV": {"r²SCAN+rVV10": 4.99}}, "Si₃N₄": {"is": "amorphous Si₃N₄ with 4.3 NH₂ and 4.3 NH per nm²", "note": "This is one patch of 1.2 nm² of one glass, whose sites differ from each other and from other patches'. Its top has tetrahedra that share an edge, which may be unusually reactive.", "slab's_band_edges_from_the_vacuum_eV": {"r²SCAN+rVV10": {"highest_filled": -4.53, "lowest_empty": -0.76}, "HSE06-D3(BJ)": {"highest_filled": -5.15, "lowest_empty": -0.75}}}}, "precursor_on_the_clean_surfaces": {"W(110)": {"cell": "1.13 nm², 64 atoms before the gas, 3×3 k-points and 510 eV", "whole_molecule": {"held_by": "4 bonds between its Hf and the face's W and 8 bonds between its I and the face's W", "shortest_distances_Å": {"its Hf to the face's W": 2.75, "its I to the face's W": 2.88}, "its_most_stretched_bond": "Hf–I, by 20%", "bader_charge_of_the_bound_molecule_e": -0.61, "binding_energy_eV": {"r²SCAN+rVV10": -5.53, "rev-vdW-DF2": -4.93, "optB88-vdW": -4.64, "spread": "0.89 eV (16%)"}, "vibrations": "calculated", "desorption": {"log10_prefactor_per_second_at_250_C": 18.0, "log10_rate_constant_per_second": {"r²SCAN+rVV10": [-46.6, -34.3, -25.9], "rev-vdW-DF2": [-39.4, -28.4, -21.0], "optB88-vdW": [-36.0, -25.7, -18.7], "spread": [10.6, 8.6, 7.2]}}}, "fastest_reaction_by_r²SCAN+rVV10_at_250_C": {"equation": "HfI₄ → HfI₃* + I*", "doubts": ["Some of these results are doubtful; see the notes after them."], "sort": "scission of its Hf–I bond", "lengths_at_its_top_Å": {"Hf–I, parting": 4.06}, "bader_charge_of_the_gas's_atoms_at_its_end_e": -0.66, "barrier_eV": {"r²SCAN+rVV10": 0.34, "rev-vdW-DF2": 0.22, "optB88-vdW": 0.17, "spread": "0.17 eV (50%)"}, "top_eV": {"r²SCAN+rVV10": -5.19, "rev-vdW-DF2": -4.7, "optB88-vdW": -4.47, "spread": "0.72 eV (14%)"}, "reaction_energy_eV": {"r²SCAN+rVV10": -5.5, "rev-vdW-DF2": -4.94, "optB88-vdW": -4.68, "spread": "0.82 eV (15%)"}, "vibrations": "calculated", "log10_prefactor_per_second_at_250_C": 12.3, "notes_on_the_results": {"doubts": ["By r²SCAN+rVV10 at 250 °C its product mostly falls back, so its rate rests on the assumed further step, and would be higher if that is quicker, as when its parts move apart on the metal or one of them desorbs."]}}, "log10_rate_of_the_fastest_reaction_per_site_per_second": {"r²SCAN+rVV10": [-0.4, -0.3, -0.3], "rev-vdW-DF2": [0.2, 0.1, 0.1], "optB88-vdW": [0.4, 0.3, 0.3], "spread": [0.8, 0.6, 0.6]}}, "Si₃N₄": {"cell": "1.16 nm², 105 atoms before the gas, 1×1 k-points and 510 eV", "doubts": ["Some of these results are doubtful; see the notes after them."], "whole_molecule": {"held_by": "1 bond between its Hf and the face's N and 3 hydrogen bonds between its I and the face's H", "shortest_distances_Å": {"its Hf to the face's N": 1.97, "its I to the face's H": 2.56}, "its_most_stretched_bond": "Hf–I, by 9%", "bader_charge_of_the_bound_molecule_e": -0.25, "binding_energy_eV": {"r²SCAN+rVV10": -2.29, "rev-vdW-DF2": -2.05, "optB88-vdW": -2.28, "HSE06-D3(BJ)": -2.91, "ωB97M-V": -2.55, "spread": "0.86 eV (38%)"}, "vibrations": "calculated", "desorption": {"log10_prefactor_per_second_at_250_C": 18.4, "log10_rate_constant_per_second": {"rev-vdW-DF2": [-4.4, 0.0, 2.9], "optB88-vdW": [-7.1, -2.2, 1.1], "HSE06-D3(BJ)": [-14.6, -8.3, -4.0], "ωB97M-V": [-10.3, -4.8, -1.1]}}}, "fastest_reaction_by_r²SCAN+rVV10_at_250_C": {"equation": "N–H* + HfI₄ → N–HfI₃* + HI", "sort": "exchange of its I with the face's N–H", "lengths_at_its_top_Å": {"N–H, parting": 1.02, "Hf–I, parting": 3.71, "Hf–N, forming": 2.33}, "barrier_eV": {"r²SCAN+rVV10": 0.95, "rev-vdW-DF2": 0.94, "optB88-vdW": 0.95, "HSE06-D3(BJ)": 1.09, "ωB97M-V": 1.02, "spread": "0.15 eV (16%)"}, "top_eV": {"r²SCAN+rVV10": -1.35, "rev-vdW-DF2": -1.11, "optB88-vdW": -1.32, "HSE06-D3(BJ)": -1.82, "ωB97M-V": -1.53, "spread": "0.71 eV (53%)"}, "reaction_energy_with_the_by_product_in_the_gas_eV": {"r²SCAN+rVV10": -1.03, "rev-vdW-DF2": -0.84, "optB88-vdW": -0.98, "HSE06-D3(BJ)": -1.37, "ωB97M-V": -1.33, "spread": "0.53 eV (51%)"}, "desorption_barrier_of_the_by_product_eV": {"r²SCAN+rVV10": 1.01, "rev-vdW-DF2": 0.91, "optB88-vdW": 0.98, "HSE06-D3(BJ)": 1.17, "ωB97M-V": 0.97, "spread": "0.26 eV (26%)"}, "vibrations": "calculated", "log10_prefactor_per_second_at_250_C": 11.8, "notes_on_the_results": {"doubts": ["Bonds other than its own changed too, and the energies include that.", "At its path's end the HI has given its proton to another atom, so its desorption energy includes its forming again."]}}, "log10_rate_of_the_fastest_reaction_per_site_per_second": {"r²SCAN+rVV10": [0.8, 2.8, 3.8], "rev-vdW-DF2": [0.8, 2.8, 3.7], "optB88-vdW": [0.7, 2.8, 3.7], "HSE06-D3(BJ)": [-1.1, 1.4, 3.0], "ωB97M-V": [-0.1, 2.1, 3.5], "spread": [1.9, 1.4, 0.8]}, "other_reactions": [{"equation": "HfI₄ → HfI₃* + I*", "doubts": ["Some of these results are doubtful; see the notes after them."], "r²SCAN+rVV10": {"reaction_energy_eV": -2.17}, "notes_on_the_results": {"doubts": ["Its saddle is very loose, or another motion's."]}}], "notes_on_the_results": {"doubts": ["One of the face's protons moved to, or well towards, another atom under the bound molecule. The binding includes that, and no barrier to it was searched for."]}}}, "inhibitor_on_the_clean_surfaces": {"W(110)": {"cell": "1.13 nm², 64 atoms before the gas, 3×3 k-points and 540 eV", "whole_molecule": {"held_by": "2 bonds between its O and the face's W and 6 bonds between its C and the face's W", "shortest_distances_Å": {"its O to the face's W": 2.01, "its C to the face's W": 2.2}, "its_most_stretched_bond": "C–O, by 11%", "bader_charge_of_the_bound_molecule_e": -1.36, "binding_energy_eV": {"r²SCAN+rVV10": -3.12, "rev-vdW-DF2": -2.61, "optB88-vdW": -2.42, "spread": "0.70 eV (22%)"}, "vibrations": "calculated", "desorption": {"log10_prefactor_per_second_at_250_C": 20.7, "log10_rate_constant_per_second": {"r²SCAN+rVV10": [-16.9, -9.7, -4.8], "rev-vdW-DF2": [-10.7, -4.7, -0.6], "optB88-vdW": [-8.5, -2.9, 0.9], "spread": [8.4, 6.8, 5.7]}}}, "fastest_reaction_by_r²SCAN+rVV10_at_250_C": {"equation": "Hacac → C₅H₇O₂* + H*, by C–H scission", "doubts": ["Some of these results are doubtful; see the notes after them."], "sort": "scission of one of its C–H bonds", "lengths_at_its_top_Å": {"C–H, parting": 1.46}, "bader_charge_of_the_gas's_atoms_at_its_end_e": -1.91, "barrier_eV": {"r²SCAN+rVV10": 0.19, "rev-vdW-DF2": 0.18, "optB88-vdW": 0.21, "spread": "0.03 eV (16%)"}, "vibrations": "calculated", "log10_prefactor_per_second_at_250_C": 13.2, "notes_on_the_results": {"doubts": ["Its reaction energy is that of a lower form of the product, to which no way was calculated."]}}, "log10_rate_of_the_fastest_reaction_per_site_per_second": {"r²SCAN+rVV10": [5.4, 5.4, 5.3], "rev-vdW-DF2": [5.4, 5.4, 5.3], "optB88-vdW": [5.4, 5.4, 5.3], "spread": [0.0, 0.0, 0.0]}, "other_reactions": [{"equation": "Hacac → acac* + H*, by O–H scission"}]}, "Si₃N₄": {"cell": "1.16 nm², 105 atoms before the gas, 1×1 k-points and 540 eV", "whole_molecule": {"held_by": "2 hydrogen bonds between its O and the face's H", "shortest_distances_Å": {"its O to the face's H": 2.11}, "bader_charge_of_the_bound_molecule_e": 0.0, "binding_energy_eV": {"r²SCAN+rVV10": -0.72, "rev-vdW-DF2": -0.67, "optB88-vdW": -0.85, "HSE06-D3(BJ)": -0.76, "ωB97M-V": -0.76, "spread": "0.18 eV (25%)"}, "vibrations": "calculated", "desorption": {"log10_prefactor_per_second_at_250_C": 17.4, "log10_rate_constant_per_second": {"r²SCAN+rVV10": [10.2, 11.6, 12.5], "rev-vdW-DF2": [10.8, 12.0, 12.9], "optB88-vdW": [8.6, 10.3, 11.4], "HSE06-D3(BJ)": [9.7, 11.2, 12.2], "ωB97M-V": [9.6, 11.1, 12.1], "spread": [2.2, 1.7, 1.5]}}}, "fastest_reaction_by_r²SCAN+rVV10_at_250_C": {"equation": "NH₂* + Hacac → acac* + NH₃ (one of its paths)", "doubts": ["Its top is the highest structure on the lowest way through all that DFT's search calculated, and may be no true saddle.", "Some of these results are doubtful; see the notes after them."], "sort": "condensation of its O–H with the face's N–H group", "lengths_at_its_top_Å": {"O–H, parting": 1.83, "H–N, forming": 1.02, "Si–O, forming": 1.73}, "barrier_eV": {"r²SCAN+rVV10": 1.0, "rev-vdW-DF2": 1.08, "optB88-vdW": 1.03, "HSE06-D3(BJ)": 1.06, "ωB97M-V": 0.92, "spread": "0.16 eV (16%)"}, "reaction_energy_with_the_by_product_in_the_gas_eV": {"r²SCAN+rVV10": -0.43, "rev-vdW-DF2": -0.37, "optB88-vdW": -0.56, "HSE06-D3(BJ)": -0.5, "ωB97M-V": -0.58, "spread": "0.21 eV (49%)"}, "vibrations": "calculated", "log10_prefactor_per_second_at_250_C": 11.9, "notes_on_the_results": {"doubts": ["An approximate top stands in for its transition state, so its rate is rough."]}}, "log10_rate_of_the_fastest_reaction_per_site_per_second": {"r²SCAN+rVV10": [-5.2, -4.3, -3.7], "rev-vdW-DF2": [-6.7, -5.5, -4.7], "optB88-vdW": [-4.1, -3.4, -2.9], "HSE06-D3(BJ)": [-5.5, -4.5, -3.8], "ωB97M-V": [-3.7, -3.1, -2.6], "spread": [3.0, 2.4, 2.1]}, "other_reactions": [{"equation": "Hacac → acac* + H*, by O–H scission, opening one of the face's Si–N bonds", "notes_on_the_results": {"doubts": ["At 250 °C its product mostly falls back."]}}, {"equation": "NH₂* + Hacac → acac* + NH₃ (one of its paths)", "r²SCAN+rVV10": {"reaction_energy_with_the_by_product_in_the_gas_eV": -0.04, "the_same_with_the_product_settled_to_a_lower_form_which_the_rates_do_not_use_eV": -0.2}}]}}, "inhibitor_layers": {"W(110)": {"form": "a layer of C₅H₇O₂ from Hacac, held by C–W and O–W bonds (Hacac → C₅H₇O₂* + ½ H₂)", "molecules_in_the_cell": 4, "molecules_per_nm2": 2.7, "height_Å": 4.1, "bonds_to_the_face": {"C–W": {"for_each_molecule": 4.0, "mean_Å": 2.34}, "O–W": {"for_each_molecule": 4.5, "mean_Å": 2.16}}, "share_of_the_face_hidden_from_above": 0.91, "widest_opening_from_above_Å": 1.3, "widest_opening_with_one_missing_Å": 5.1, "energy_of_adding_the_first_eV": {"r²SCAN+rVV10": -3.42, "rev-vdW-DF2": -3.03, "optB88-vdW": -3.04, "spread": "0.39 eV (11%)"}, "loss_by_H₂O": {"equation": "C₅H₇O₂* + H₂O → Hacac + OH*", "doubts": ["Some of these results are doubtful; see the notes after them."], "top_eV": {"r²SCAN+rVV10": 0.13, "rev-vdW-DF2": 0.26, "optB88-vdW": 0.24, "spread": "0.13 eV (100%)"}, "note": "In r²SCAN+rVV10 its top is crossed far faster than this, and the rate is set by the escape of what leaves.", "reaction_energy_with_the_by_product_adsorbed_eV": {"r²SCAN+rVV10": 0.06, "rev-vdW-DF2": 0.15, "optB88-vdW": 0.13, "spread": "0.09 eV"}, "reaction_energy_with_the_by_product_in_the_gas_eV": {"r²SCAN+rVV10": 2.45, "rev-vdW-DF2": 2.14, "optB88-vdW": 2.11, "spread": "0.34 eV (14%)"}, "the_same_with_the_product_settled_to_a_lower_form_which_the_rates_do_not_use_eV": {"r²SCAN+rVV10": 1.88, "rev-vdW-DF2": 1.63, "optB88-vdW": 1.62, "spread": "0.26 eV (14%)"}, "vibrations": "calculated", "notes_on_the_results": {"doubts": ["The layer is crowded, in that its weakest molecule gains 0.5 eV less than a lone one in r²SCAN+rVV10. Any one molecule's loss can relieve that, so a fast loss may only thin the layer."]}}}, "Si₃N₄": {"form": "a layer of C₅H₇O₂ from Hacac, held by O–Si bonds, in place of some of the face's NH₂ (Hacac + NH₂* → C₅H₇O₂* + NH₃)", "molecules_in_the_cell": 4, "molecules_per_nm2": 3.4, "height_Å": 4.0, "bonds_to_the_face": {"O–Si": {"for_each_molecule": 1.0, "mean_Å": 1.68}}, "hydrogen_bonds": {"the face's N–H to its O": {"for_each_molecule": 1.0, "mean_Å": 2.02}}, "share_of_the_face_hidden_from_above": 0.93, "widest_opening_from_above_Å": 1.2, "widest_opening_with_one_missing_Å": 3.9, "face's_protons_left_in_the_cell": {"N–H": 7}, "energy_of_adding_the_first_eV": {"r²SCAN+rVV10": -0.43, "rev-vdW-DF2": -0.37, "optB88-vdW": -0.56, "HSE06-D3(BJ)": -0.5, "ωB97M-V": -0.58, "spread": "0.21 eV (49%)"}, "notes_on_the_results": {"doubts": ["By r²SCAN+rVV10 this form wouldn't be taken up in 100 s at 100 Pa and then stay for a second, between 100 and 300 °C, so the layer may not form."]}}}, "precursor_on_a_full_layer": {"W(110)": {"cell": "1.48 nm², with 140 atoms in the slab and its layer, 2×2 k-points and a cutoff of 540 eV", "whole_molecule": {"held_by": "no bond or hydrogen bond, going by distances", "shortest_distances_Å": {"its Hf to an inhibitor's H": 2.83}, "height_of_its_Hf_above_the_undisturbed_layer's_highest_heavy_atom_Å": 3.2, "bader_charge_of_the_bound_molecule_e": 0.02, "binding_energy_eV": {"r²SCAN+rVV10": -0.57, "rev-vdW-DF2": -0.48, "optB88-vdW": -0.68, "spread": "0.20 eV (35%)"}, "vibrations": "estimated", "desorption": {"log10_rate_constant_per_second": {"r²SCAN+rVV10": [12.3, "at once", "at once"], "rev-vdW-DF2": ["at once", "at once", "at once"], "optB88-vdW": [11.0, 12.4, "at once"]}}}, "fastest_reaction_by_r²SCAN+rVV10_at_250_C": {"equation": "[C₅H₇O₂]* + HfI₄ → I* + [C₅H₇O₂]HfI₃*, where the inhibitor's group is in square brackets", "doubts": ["Some of these results are doubtful; see the notes after them."], "sort": "an attack at the O that anchors the inhibitor, with a ligand going to the face's W", "lengths_at_its_top_Å": {"Hf–I, parting": 2.75, "Hf–O, forming": 2.85}, "barrier_eV": {"r²SCAN+rVV10": 1.48, "rev-vdW-DF2": 1.55, "optB88-vdW": 1.55, "spread": "0.07 eV (5%)"}, "top_eV": {"r²SCAN+rVV10": 0.91, "rev-vdW-DF2": 1.08, "optB88-vdW": 0.87, "spread": "0.21 eV (23%)"}, "reaction_energy_eV": {"r²SCAN+rVV10": -0.25, "rev-vdW-DF2": -0.15, "optB88-vdW": -0.3, "spread": "0.15 eV (60%)"}, "vibrations": "estimated", "log10_prefactor_per_second_at_250_C": 12.1, "notes_on_the_results": {"doubts": ["By r²SCAN+rVV10 at 250 °C its product mostly falls back, so its rate rests on the assumed further step, and would be higher if that is quicker."]}}, "log10_rate_of_the_fastest_reaction_per_site_per_second": {"r²SCAN+rVV10": [-13.9, -12.7, -12.9], "rev-vdW-DF2": [-15.8, -13.8, -13.7], "optB88-vdW": [-13.4, -12.2, -12.5], "spread": [2.4, 1.6, 1.2]}}, "Si₃N₄": "It isn't given here, since this layer isn't shown to stay at any of these temperatures, by any of the methods."}, "precursor_on_a_layer_with_one_molecule_missing": {"W(110)": {"cell": "1.48 nm², with 126 atoms in the slab and its layer, 2×2 k-points and a cutoff of 540 eV", "not_searched": ["No further reaction was searched, since in the learned potential the precursor reacts freely with the face itself."], "whole_molecule": {"held_by": "bonding of its Hf to the face's W and bonding of its I to the face's W", "shortest_distances_Å": {"its Hf to the face's W": 2.82}, "height_of_its_Hf_above_the_undisturbed_layer's_highest_heavy_atom_Å": -1.0, "bader_charge_of_the_bound_molecule_e": -0.45, "binding_energy_eV": {"r²SCAN+rVV10": -3.72, "rev-vdW-DF2": -3.22, "optB88-vdW": -3.03, "spread": "0.69 eV (19%)"}, "vibrations": "estimated", "desorption": {"log10_prefactor_per_second_at_250_C": 18.8, "log10_rate_constant_per_second": {"r²SCAN+rVV10": [-24.7, -16.4, -10.7], "rev-vdW-DF2": [-18.8, -11.6, -6.7], "optB88-vdW": [-16.5, -9.8, -5.2], "spread": [8.2, 6.6, 5.5]}}}, "fastest_reaction_by_r²SCAN+rVV10_at_250_C": {"equation": "HfI₄ → HfI₃* + I*", "doubts": ["Some of these results are doubtful; see the notes after them."], "sort": "scission of its Hf–I bond", "lengths_at_its_top_Å": {"Hf–I, parting": 4.15}, "barrier_eV": {"r²SCAN+rVV10": 0.7, "rev-vdW-DF2": 0.69, "optB88-vdW": 0.55, "spread": "0.15 eV (21%)"}, "top_eV": {"r²SCAN+rVV10": -3.01, "rev-vdW-DF2": -2.53, "optB88-vdW": -2.49, "spread": "0.52 eV (17%)"}, "reaction_energy_eV": {"r²SCAN+rVV10": -3.14, "rev-vdW-DF2": -2.66, "optB88-vdW": -2.61, "spread": "0.53 eV (17%)"}, "vibrations": "from the clean face and estimated", "log10_prefactor_per_second_at_250_C": 13.1, "notes_on_the_results": {"doubts": ["By r²SCAN+rVV10 at 250 °C its product mostly falls back, so its rate rests on the assumed further step, and would be higher if that is quicker, as when its parts move apart on the metal or one of them desorbs."]}}, "log10_rate_of_the_fastest_reaction_per_site_per_second": {"r²SCAN+rVV10": [-6.6, -5.2, -4.2], "rev-vdW-DF2": [-6.5, -5.1, -4.1], "optB88-vdW": [-4.7, -3.6, -2.9], "spread": [1.9, 1.6, 1.3]}}, "Si₃N₄": "It isn't given here, since this layer isn't shown to stay at any of these temperatures, by any of the methods."}, "comparison": {"about": "These are calculated steps on ideal slabs, and no forecast of whether or where a film grows, even where the methods agree. A rule that we built on such steps called 22 of 50 published cases of selective deposition rightly (44%), where always saying “no selectivity” gets 25. What follows comes from the same states as the rates above. The precursor's uptake is how often an empty site gains it for at least a second. Where the bound molecule stays that long, every collision is assumed to count, less any that a calculated saddle before that state turns back. Otherwise it's the collisions times the chance of its likeliest reaction that leaves its central atom there. It has a range where a product can fall back or carry that atom off, or where the whole molecule, if it ignored its neighbours, would fill most sites but leaves within a second, as the further step that uses that state up takes a second or no time. Where r²SCAN+rVV10 has a by-product leave within that second, its calculated exit is the further step, and gives no range. By our own criterion the inhibitor stays where a lone molecule takes the layer's form within 100 s at 100 Pa, and then can't return to the gas within a second. A form that loses an H to a metal, or an acidic one to a bare metallic nitride's N or a metal's adsorbed O (whose hop to the metal is assumed), stays instead unless it's over 0.2 eV uphill in free energy, with that H adsorbed or gone as H₂ at 0.1 Pa, and always where we lack the H's energy. The layer is then taken to be complete, unless heat removes one of its molecules, or takes one over the top of a scission on a metal (other than a β hydrogen's), within a second, which may only thin it, and the precursor then has no rate. Nor has it where a form that wouldn't last crosses such a top, or loses one of two fragments other than H, sooner than it returns to the gas. Otherwise, where no form stays the surface is taken to be clean, though a few molecules may still break there, and where only another form does, whose layer wasn't calculated, the precursor has no rate. A layer is full by our own cut-off on what a further molecule gains, and a missing molecule's site is as it was before the inhibitor came. Further bonds, cross-links and reactions of a molecule's leftover ligands are left out, and only a few sorts of loss were searched. A form that has given off a by-product is assumed not to return, though on a hydroxylated oxide it might, by taking a neighbouring OH's proton.", "the_inhibitor's_fate": {"W(110)": {"note": "These leave out its decomposition, which has no calculated rate.", "r²SCAN+rVV10": ["stays unless it decomposes", "stays unless it decomposes", "stays unless it decomposes"], "rev-vdW-DF2": ["stays unless it decomposes", "stays unless it decomposes", "stays unless it decomposes"], "optB88-vdW": ["stays unless it decomposes", "stays unless it decomposes", "stays unless it decomposes"]}, "Si₃N₄": {"r²SCAN+rVV10": ["reacts too slowly to stay", "reacts too slowly to stay", "reacts too slowly to stay"], "rev-vdW-DF2": ["reacts too slowly to stay", "reacts too slowly to stay", "reacts too slowly to stay"], "optB88-vdW": ["reacts too slowly to stay", "reacts too slowly to stay", "reacts too slowly to stay"], "HSE06-D3(BJ)": ["reacts too slowly to stay", "reacts too slowly to stay", "reacts too slowly to stay"], "ωB97M-V": ["reacts too slowly to stay", "reacts too slowly to stay", "reacts too slowly to stay"]}}, "log10_of_the_precursor's_uptake_on_W(110)_over_that_on_Si₃N₄": {"without the inhibitor": {"r²SCAN+rVV10": [0.0, 0.0, 0.0], "rev-vdW-DF2": [0.0, 0.0, 0.0], "optB88-vdW": [0.0, 0.0, 0.0], "spread": [0.0, 0.0, 0.0]}}, "at_250_C": {"the inhibitor": "By r²SCAN+rVV10, on W(110) the inhibitor stays unless it decomposes, and on Si₃N₄ it reacts too slowly to stay. On W(110) the layer's form comes from scission of its O–H bond, but a lone molecule mostly reacts by scission of one of its C–H bonds, from which no way to that form was calculated. On W(110) no rate is given for the layer's loss by heat. On Si₃N₄ the inhibitor would react in about 10^4.3 s, so a longer dose or a slightly lower barrier would leave some of it. On Si₃N₄ the inhibitor's own barrier is rough, as its top is no saddle.", "without the inhibitor": "By r²SCAN+rVV10, on W(110) the precursor binds by 5.5 eV and stays, and is assumed to be taken up at every collision, which is an upper limit, as any barrier on its way in is left out. On Si₃N₄ the precursor binds by 2.3 eV and stays, and is assumed to be taken up at every collision, which is an upper limit, as any barrier on its way in is left out. Its calculated uptake is within tenfold on the two by all 3 methods. It's over 1 s⁻¹ on both by all 3 methods."}}, "run_times": {"about": "Measured hours of all the calculations that this pair draws on, most of which other records share. A card is a GPU.", "programs": ["dft", "dft", "PET-MAD-S 1.6.0", "simple-dftd3 1.7"], "r²SCAN+rVV10": {"core_hours": 789.0}, "rev-vdW-DF2": {"core_hours": 132.73}, "optB88-vdW": {"core_hours": 112.66}, "HSE06-D3(BJ)": {"core_hours": 1.15, "card_hours": 0.15}, "ωB97M-V": {"core_hours": 2.94, "card_hours": 0.27}, "searches, and other runs": {"core_hours": 393.68, "card_hours": 0.23}}}